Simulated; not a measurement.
{"material": "amorphous SiO₂/largely crystalline HfO₂ with an oxide layer of 75% La and 25% Ba", "family": "dipole layers between amorphous silica and largely crystalline hafnia", "design": {"dopant": "La", "codopant": "Ba", "share": 25}, "added_cations_1e14_per_cm2": {"Ba": 1.81, "La": 5.44}, "method": "Learned potentials made this structure. NEP89 quenched the two films, and PET-MAD relaxed them, and then, with every mass set to 25 u, melted the middle of the stack at 5000 K, held it at 3200 K for 4.5 ps, cooled it to 1400 K in 9 ps and then to 100 K, and relaxed it. r²SCAN at 500 eV (PAW, Γ point, dipole correction) then relaxed it for up to 12 steps, towards 0.12 eV/Å. Atoms tagged 0 stayed where the potentials put them, and those tagged 2 moved as one body. The undoped stacks' and crystalline oxides' values were calculated beforehand in the DFT code, with the same PAW files. A threshold shift is the vacuum step of a blank, which is the same stack with a layer of HfO₂, less this stack's.", "check_against_measurements": "This method missed its check: for six elements, differences between mean shifts were 0.32 V off, where 0.25 was allowed and predicting no change gives 0.44. That supports a large change's direction, and not its size. The other quantities are unchecked. No measured shift was compared for Ba.", "limits": "There is no silicon channel, gate metal or fixed charge, and the layer was put at the interface by hand. The potentials have no explicit long-range electrostatics. PET-MAD's energies favour large dipoles more than r²SCAN's do, so it probably exaggerates differences between layers. The slab's free faces can set its gap. The melt's height is fixed by an assumed volume for each oxide, which the added thickness mostly repeats.", "note": "This is one small glass. Its step scatters from glass to glass by 0.6 to 1.2 V, depending on the layer, so only the mean of many is a prediction. A state's shares are as the DFT code divides it among the atoms, and another division would give other shares.", "zero_of_the_shifts": "The blank only adds HfO₂ to HfO₂, which should shift nothing, yet its vacuum step lies 0.26 ± 0.05 V from that of the stack with no layer, for an unknown cause. So the zero of these shifts is unsure by about that much, and those from the blank were mostly more negative than the measured ones.", "threshold_shift_of_all_cells_V": {"mean": -0.888, "standard_error": 0.074, "cells": 128, "mean_from_the_stack_with_no_layer": -0.624}, "r2SCAN": {"vacuum_step_hafnia_less_silica_eV": -1.486, "slab_gap_eV": 4.213, "highest_filled_state_shares": {"O": 0.95, "Si": 0.02, "Hf": 0.0, "Ba": 0.0, "La": 0.02}, "lowest_empty_state_shares": {"O": 0.39, "Si": 0.0, "Hf": 0.6, "Ba": 0.0, "La": 0.0}, "threshold_shift_V": -0.058, "largest_force_left_eV_per_angstrom": 0.108, "dopants": {"Ba": {"effective_coordination_number": 6.75, "oxygen_bond_angstrom": 2.835, "share_of_its_oxygens_on_Si": 0.69, "share_of_its_oxygens_on_Hf": 0.46}, "La": {"effective_coordination_number": 5.02, "oxygen_bond_angstrom": 2.411, "share_of_its_oxygens_on_Si": 0.81, "share_of_its_oxygens_on_Hf": 0.22}}, "Si_O_Si_bridges": 38, "oxygens_on_one_Si": 21, "O_O_bonds": 0}, "structure_from_the_learned_potentials": {"cell_angstrom": [10.5, 10.5, 30.0], "elements": "O Si Si Si O O O Si O O O O O O O Si O O Si Si O O Si O O Si O O Si O Si O Si O Si O O O Si O O O O O Si Si O O O Si O O O O Si O O Si O O O O O Si O Si O Si Si Si O O O O O Hf O Hf O O Hf Hf Hf Hf Hf O O O Hf O O O O Hf O Hf O O O O O O O O O O O O O Hf O Hf Hf O Hf Hf O O O O Hf Hf O O O Hf O O Hf O Hf Hf Hf O O O Hf O O O O Hf O O Ba O La La O La O O O O La O La O O Ba La O O", "tags": "1110101001101010110001001000111010000111111011110110101010000101001110101111211111112121212222212212122212221221222111112111222111222211221221211111111111111111111", "positions_angstrom": [[0.836, 7.364, 10.935], [7.186, 8.426, 10.528], [2.966, 0.158, 12.205], [6.634, 8.382, 7.641], [3.128, 1.353, 13.344], [3.826, 2.789, 8.956], [8.862, 8.242, 10.567], [9.465, 2.589, 8.409], [0.504, 2.255, 7.945], [6.973, 3.114, 18.569], [2.352, 8.382, 14.719], [0.215, 10.23, 7.902], [4.195, 5.868, 10.168], [9.564, 5.928, 6.221], [6.913, 9.415, 11.749], [0.152, 10.073, 6.267], [9.838, 3.537, 12.25], [7.421, 2.686, 11.407], [8.408, 1.641, 5.972], [4.251, 2.934, 7.416], [5.741, 6.997, 7.643], [3.003, 4.073, 13.826], [5.97, 5.375, 7.564], [7.142, 5.053, 6.5], [7.509, 2.503, 13.894], [5.689, 0.572, 6.234], [8.088, 7.968, 7.098], [10.138, 7.206, 8.532], [8.99, 2.318, 11.465], [10.217, 6.06, 13.267], [5.761, 5.523, 10.375], [8.391, 1.663, 7.607], [3.14, 2.053, 10.209], [6.766, 9.087, 9.083], [2.854, 0.858, 6.28], [1.548, 0.157, 5.608], [4.211, 0.313, 5.564], [1.638, 1.423, 9.987], [9.974, 7.063, 10.151], [6.248, 4.224, 16.234], [5.822, 4.6, 11.704], [8.036, 5.552, 17.561], [5.258, 2.708, 13.103], [4.683, 4.481, 7.117], [8.976, 9.653, 15.608], [3.724, 8.273, 13.834], [3.846, 6.816, 13.212], [9.451, 2.19, 9.948], [3.076, 2.492, 6.355], [0.01, 3.636, 17.187], [7.819, 4.883, 13.064], [6.43, 4.784, 9.0], [1.474, 10.193, 12.045], [9.149, 4.119, 8.012], [6.741, 3.531, 12.674], [2.651, 0.53, 7.89], [3.851, 0.778, 10.94], [9.586, 7.378, 6.998], [9.504, 0.503, 5.573], [8.792, 3.213, 5.573], [6.974, 1.133, 5.383], [3.071, 3.18, 11.414], [6.045, 9.573, 6.728], [3.629, 2.891, 12.984], [5.433, 1.809, 7.271], [8.686, 4.574, 6.518], [9.338, 1.026, 12.347], [7.44, 4.041, 17.269], [9.281, 5.127, 12.353], [1.196, 0.878, 8.524], [0.961, 2.307, 17.198], [10.424, 8.464, 6.101], [8.401, 2.641, 21.041], [6.322, 5.602, 19.764], [1.483, 2.528, 20.853], [8.23, 6.662, 19.276], [10.188, 1.258, 22.801], [3.097, 3.823, 20.476], [3.901, 9.414, 12.643], [0.286, 4.338, 15.747], [4.741, 1.159, 18.788], [10.197, 3.814, 20.484], [10.242, 9.091, 20.406], [6.675, 9.427, 20.48], [6.688, 5.037, 24.19], [3.532, 5.351, 19.243], [4.939, 8.989, 24.554], [4.997, 2.921, 20.826], [4.94, 7.621, 23.084], [4.911, 7.919, 20.917], [3.184, 3.787, 22.604], [6.688, 6.505, 22.795], [10.191, 3.786, 22.607], [10.188, 5.036, 24.193], [3.186, 1.257, 22.799], [8.618, 0.898, 18.626], [4.935, 3.74, 24.555], [1.441, 8.986, 24.556], [8.657, 5.09, 20.437], [10.187, 6.505, 22.8], [4.798, 10.43, 20.5], [1.44, 3.739, 24.567], [1.437, 0.928, 24.617], [8.438, 0.932, 24.615], [8.87, 3.163, 16.911], [8.434, 6.184, 24.614], [6.695, 3.784, 22.607], [4.939, 0.93, 24.609], [10.155, 7.431, 19.05], [4.938, 2.371, 23.083], [6.695, 9.034, 22.601], [1.343, 1.272, 19.093], [1.437, 7.62, 23.081], [1.437, 6.182, 24.614], [8.439, 7.623, 23.082], [1.513, 6.462, 19.142], [0.211, 4.631, 18.473], [6.746, 8.098, 18.949], [4.746, 0.588, 16.959], [1.451, 7.818, 20.915], [10.188, 10.283, 24.187], [3.08, 9.283, 20.52], [1.364, 10.383, 20.719], [1.391, 5.058, 20.646], [3.19, 6.506, 22.799], [6.69, 10.286, 24.186], [10.19, 9.035, 22.6], [8.568, 10.301, 20.392], [6.859, 3.815, 20.507], [8.402, 7.88, 20.973], [1.437, 2.373, 23.09], [8.44, 2.375, 23.088], [3.187, 10.282, 24.186], [8.443, 3.74, 24.565], [7.825, 9.528, 14.441], [8.509, 0.262, 16.711], [3.187, 5.035, 24.191], [6.692, 1.257, 22.796], [4.888, 7.111, 17.134], [4.94, 6.182, 24.617], [8.441, 8.989, 24.557], [4.926, 6.871, 19.091], [3.187, 9.034, 22.599], [3.082, 7.947, 18.985], [6.773, 6.83, 15.34], [10.417, 10.29, 18.652], [3.546, 9.047, 16.773], [9.598, 2.184, 14.602], [9.333, 5.667, 10.787], [0.533, 6.704, 15.442], [9.265, 8.12, 16.046], [2.961, 0.008, 18.734], [9.986, 2.257, 19.222], [6.675, 0.491, 19.043], [2.608, 5.772, 11.679], [10.224, 10.334, 14.78], [10.036, 9.341, 12.554], [3.19, 2.586, 18.857], [4.968, 8.768, 14.774], [3.551, 4.223, 16.452], [6.157, 0.191, 13.47], [6.584, 6.93, 10.631], [1.894, 6.436, 17.164]]}, "structure_after_r2SCAN": {"cell_angstrom": [10.5, 10.5, 30.0], "elements": "O Si Si Si O O O Si O O O O O O O Si O O Si Si O O Si O O Si O O Si O Si O Si O Si O O O Si O O O O O Si Si O O O Si O O O O Si O O Si O O O O O Si O Si O Si Si Si O O O O O Hf O Hf O O Hf Hf Hf Hf Hf O O O Hf O O O O Hf O Hf O O O O O O O O O O O O O Hf O Hf Hf O Hf Hf O O O O Hf Hf O O O Hf O O Hf O Hf Hf Hf O O O Hf O O O O Hf O O Ba O La La O La O O O O La O La O O Ba La O O", "tags": "1110101001101010110001001000111010000111111011110110101010000101001110101111211111112121212222212212122212221221222111112111222111222211221221211111111111111111111", "positions_angstrom": [[0.782, 7.324, 10.945], [7.168, 8.426, 10.537], [2.994, 0.212, 12.214], [6.634, 8.382, 7.641], [2.982, 1.475, 13.293], [3.826, 2.789, 8.956], [8.842, 8.23, 10.53], [9.465, 2.589, 8.409], [0.504, 2.255, 7.945], [7.411, 3.094, 18.438], [2.549, 8.169, 14.549], [0.215, 10.23, 7.902], [4.218, 5.847, 10.035], [9.564, 5.928, 6.221], [6.952, 9.412, 11.772], [0.152, 10.073, 6.267], [9.82, 3.639, 12.291], [7.459, 2.672, 11.397], [8.408, 1.641, 5.972], [4.251, 2.934, 7.416], [5.741, 6.997, 7.643], [3.128, 4.214, 13.739], [5.97, 5.375, 7.564], [7.142, 5.053, 6.5], [7.562, 2.44, 13.854], [5.689, 0.572, 6.234], [8.088, 7.968, 7.098], [10.138, 7.206, 8.532], [9.04, 2.379, 11.481], [9.881, 6.282, 13.337], [5.763, 5.511, 10.36], [8.391, 1.663, 7.607], [3.135, 2.064, 10.201], [6.766, 9.087, 9.083], [2.854, 0.858, 6.28], [1.548, 0.157, 5.608], [4.211, 0.313, 5.564], [1.635, 1.424, 9.989], [9.93, 7.037, 10.14], [6.532, 4.194, 16.151], [5.784, 4.523, 11.639], [8.355, 5.578, 17.401], [5.258, 2.67, 13.106], [4.683, 4.481, 7.117], [9.147, 9.65, 15.583], [3.928, 8.228, 13.663], [4.103, 6.919, 12.8], [9.496, 2.254, 9.96], [3.076, 2.492, 6.355], [0.346, 3.698, 17.009], [7.711, 4.868, 13.056], [6.43, 4.784, 9.0], [1.587, 10.048, 11.992], [9.149, 4.119, 8.012], [6.725, 3.481, 12.65], [2.651, 0.53, 7.89], [3.865, 0.817, 10.939], [9.586, 7.378, 6.998], [9.504, 0.503, 5.573], [8.792, 3.213, 5.573], [6.974, 1.133, 5.383], [3.079, 3.224, 11.371], [6.045, 9.573, 6.728], [3.64, 2.952, 12.937], [5.433, 1.809, 7.271], [8.686, 4.574, 6.518], [9.484, 1.083, 12.324], [7.768, 4.064, 17.131], [9.168, 5.197, 12.376], [1.196, 0.878, 8.524], [1.253, 2.343, 17.005], [10.424, 8.464, 6.101], [8.715, 2.676, 20.88], [6.628, 5.603, 19.594], [1.795, 2.559, 20.66], [8.533, 6.715, 19.093], [10.489, 1.325, 22.635], [3.415, 3.813, 20.289], [4.049, 9.614, 12.762], [0.624, 4.461, 15.612], [4.982, 1.069, 18.449], [10.514, 3.872, 20.318], [10.502, 9.162, 20.231], [6.939, 9.458, 20.293], [6.989, 5.104, 24.024], [3.806, 5.365, 19.082], [5.241, 9.056, 24.388], [5.3, 2.997, 20.705], [5.241, 7.688, 22.918], [5.237, 7.963, 20.776], [3.485, 3.854, 22.438], [6.989, 6.572, 22.629], [10.493, 3.853, 22.441], [10.489, 5.103, 24.026], [3.487, 1.324, 22.632], [8.852, 1.014, 18.503], [5.236, 3.807, 24.388], [1.742, 9.053, 24.39], [8.967, 5.135, 20.249], [10.488, 6.572, 22.633], [5.058, 10.46, 20.267], [1.741, 3.806, 24.4], [1.738, 0.996, 24.45], [8.739, 0.999, 24.449], [9.207, 3.241, 16.734], [8.736, 6.251, 24.447], [6.996, 3.852, 22.44], [5.24, 0.997, 24.442], [10.452, 7.475, 18.929], [5.24, 2.438, 22.917], [6.997, 9.101, 22.434], [1.615, 1.307, 18.884], [1.739, 7.688, 22.915], [1.738, 6.249, 24.447], [8.74, 7.69, 22.916], [1.819, 6.514, 19.049], [0.581, 4.671, 18.311], [7.011, 8.113, 18.773], [5.018, 0.392, 16.667], [1.737, 7.876, 20.759], [10.489, 10.35, 24.021], [3.358, 9.341, 20.358], [1.639, 10.433, 20.534], [1.704, 5.09, 20.525], [3.491, 6.573, 22.633], [6.992, 10.353, 24.02], [10.491, 9.102, 22.434], [8.82, 10.368, 20.232], [7.168, 3.842, 20.352], [8.678, 7.937, 20.797], [1.738, 2.44, 22.924], [8.741, 2.442, 22.922], [3.488, 10.349, 24.019], [8.744, 3.807, 24.399], [8.012, 9.504, 14.41], [8.763, 0.422, 16.547], [3.488, 5.102, 24.024], [6.993, 1.324, 22.63], [5.126, 6.953, 16.999], [5.241, 6.25, 24.45], [8.743, 9.056, 24.391], [5.234, 6.867, 18.958], [3.488, 9.101, 22.433], [3.419, 7.949, 18.89], [7.06, 6.804, 15.137], [10.65, 10.358, 18.486], [3.704, 8.837, 16.614], [9.702, 2.077, 14.553], [9.26, 5.668, 10.79], [0.6, 6.8, 15.409], [9.336, 8.171, 16.201], [3.188, -0.016, 18.501], [10.293, 2.328, 19.05], [6.923, 0.489, 18.817], [2.666, 5.789, 11.547], [10.438, 10.174, 14.711], [10.065, 9.309, 12.453], [3.536, 2.579, 18.65], [5.161, 8.58, 14.673], [3.83, 4.48, 16.313], [6.252, 0.192, 13.574], [6.574, 6.922, 10.658], [2.125, 6.676, 17.05]]}, "run_times": ["melt and quench of 2 cells with the learned potential PET-MAD, 64 runs (163 atoms): 2,052 to 6,384 s each on 4 vCPUs (AMD EPYC, Intel Xeon).", "r²SCAN relaxation, 128 runs (163 atoms): 150 to 1,364 s each on 16 vCPUs (AMD EPYC, Intel Xeon).", "HSE06 single point, 4 runs (163 atoms): 572 to 714 s each on 16 vCPUs (AMD EPYC)."]}